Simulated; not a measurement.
{"formula": "MgNiIrSn", "space_group": "I-4m2", "property": "Mössbauer parameters", "of": {"nucleus": "119Sn"}, "method": {"name": "r²SCAN", "program": "dft", "known_error": "In our tests its isomer shifts missed 27 measured ones by 0.12 mm/s on average, and its splittings were typically a quarter off, and too large for tin(II)."}, "notes": ["The parameters are for atoms at rest. Velocities are for the γ ray of 23.87 keV. The splitting has the sign of eQVzz, for the excited level's tabulated quadrupole moment Q of −132 mb (Stone, IAEA, INDC(NDS)-0833, 2021).", "The isomer shift is against CaSnO₃ or SnO₂, from the density at the nucleus by a straight line that is fitted to the measured shifts of 27 sites. How well it ranks similar crystals hasn't been tested.", "Spin–orbit coupling is left out, which can move the gradients at and beside Ir and Sn. In our tests it moved some heavy elements' by next to nothing, and Bi's in Bi₂Se₃ by over half."], "structure": {"cell": {"a": 4.143, "c": 7.066}, "sites": [["Mg", "2a", 0, 0, 0], ["Ni", "2c", 0, 0.5, 0.25], ["Ir", "2d", 0, 0.5, 0.75], ["Sn", "2b", 0, 0, 0.5]], "relaxed_in": "r²SCAN", "starting_structure": "a calculated one from the Alexandria database"}, "values": {"sites": {"Sn": {"isomer_shift_mm_per_s": 1.23, "quadrupole_splitting_mm_per_s": 0.1, "Vzz_1e21_V_per_m2": -1.25, "asymmetry": 0, "Vzz_axis": "along c"}}}, "ground_state": {"method": "r²SCAN", "program": "dft", "energy_above_hull_meV_per_atom": 51, "magnetic_order": "none"}, "notes_on_the_results": {"notes": ["By Löwdin's projections, Sn's valence shell holds 1.45 s and 3.27 p electrons, of which the p orbital along the axis of Vzz holds 1.09 electrons, and the two across it 1.09 each on average. These counts move charge from anions to cations, so they compare only between sites with like neighbours, and to about 0.03 electron. In our tests an imbalance of under 0.2 electron followed the gradient poorly. In a few test crystals an s electron was worth about +3.6 mm/s of shift, and a p electron −0.4."]}, "run_times": {"this_property": ["r²SCAN single point with electric field gradients (4 atoms, 18,000 k-points): 30 s on 16 vCPUs (AMD EPYC).", "r²SCAN single point with electric field gradients (4 atoms, 6,400 k-points): 51 s on 4 vCPUs (Intel Xeon).", "r²SCAN single point (4 atoms, 3,456 k-points): 34 s on 4 vCPUs (AMD EPYC).", "Together these used 14 vCPU-minutes."]}}